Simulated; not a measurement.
{"material": "amorphous Hf₅₆Si₂₆La₁₈ oxide", "nominal_atomic_percent": {"Hf": 19.24, "La": 6.19, "O": 65.64, "Si": 8.93}, "how_its_cells_were_made": "The learned potential PET-MAD-S 1.6 cooled 6 melts of about 98 atoms (starting temperature 4200 to 4500 K) at 93 to 99 K/ps, with its pressure corrected to DFT's, to 45% of their starting temperature, and then to 300 K in a few ps. VASP, in r²SCAN+rVV10 without spin, then relaxed each glass's atoms and volume at 0 K. Springs kept the hot anions from pairing. So fast a quench leaves more disorder than a real glass has, and the composition may really crystallise or unmix.", "cell": "Number 2 of 6. One cell's values scatter about the glass's.", "atoms_in_the_cell": {"Hf": 19, "La": 6, "O": 65, "Si": 9}, "structure": {"method": "A learned potential's quench, last relaxed in r²SCAN+rVV10 by our DFT code.", "cubic_cell_side_angstrom": 10.931, "positions_angstrom": {"Hf": [[7.65, 9.16, 8.33], [10.61, 5.62, 1.4], [8.83, 10.82, 5.64], [8.56, 3.43, 9.64], [5.02, 4.1, 10.54], [10.85, 2.06, 7.03], [9.77, 9.07, 2.38], [8.28, 3.69, 5.52], [1.61, 10.34, 5.24], [7.2, 6.93, 0.62], [1.53, 10.84, 0.63], [1.8, 7.46, 2.97], [1.66, 4.45, 5.78], [2.44, 4.38, 2.18], [5.14, 10.88, 7.01], [7.53, 5.96, 7.63], [0.25, 9.54, 8.59], [5.28, 3.79, 7.19], [4.86, 7.51, 8.35]], "La": [[3.71, 2.0, 4.73], [1.74, 3.79, 9.38], [9.91, 7.46, 5.55], [5.42, 5.31, 3.85], [4.71, 9.47, 2.91], [10.87, 2.05, 3.37]], "O": [[3.99, 2.9, 2.46], [8.56, 1.55, 10.31], [1.79, 2.92, 7.06], [1.58, 6.15, 1.43], [5.58, 0.94, 2.72], [6.92, 7.36, 9.42], [3.35, 10.92, 5.96], [6.98, 4.49, 10.43], [3.5, 0.35, 1.4], [10.29, 9.55, 4.27], [8.23, 9.87, 10.04], [0.63, 1.32, 1.43], [3.95, 0.59, 8.48], [5.21, 2.23, 0.27], [3.85, 4.23, 5.8], [8.72, 7.64, 7.54], [3.09, 4.16, 0.3], [1.92, 0.75, 3.89], [7.47, 3.71, 7.84], [10.65, 10.67, 10.24], [6.34, 7.59, 6.67], [8.87, 5.52, 6.06], [3.23, 5.87, 3.31], [9.21, 4.08, 0.8], [8.96, 3.86, 3.51], [8.84, 1.91, 6.3], [7.45, 2.51, 1.91], [1.94, 3.48, 4.06], [0.78, 9.17, 1.69], [0.51, 3.97, 2.06], [1.05, 8.56, 6.76], [2.0, 1.46, 10.04], [10.61, 7.06, 2.95], [5.51, 5.62, 8.21], [5.88, 7.56, 4.01], [6.55, 2.9, 4.3], [2.1, 9.9, 9.6], [10.68, 3.63, 5.68], [8.08, 8.08, 1.97], [5.55, 9.39, 8.4], [5.07, 5.93, 0.83], [5.35, 1.89, 6.54], [6.53, 4.89, 5.88], [3.49, 7.6, 6.89], [7.29, 5.32, 2.13], [2.55, 8.98, 4.06], [7.23, 10.68, 6.98], [8.04, 0.73, 3.9], [1.24, 0.36, 7.71], [10.83, 7.7, 9.15], [1.6, 5.81, 7.44], [9.63, 10.06, 7.44], [10.38, 2.94, 8.74], [5.49, 9.74, 5.22], [3.76, 7.34, 9.99], [10.82, 0.64, 5.51], [3.33, 8.03, 1.65], [9.17, 10.73, 1.43], [5.65, 8.33, 0.84], [0.27, 5.39, 10.35], [9.13, 5.42, 8.87], [1.46, 6.61, 5.12], [7.99, 8.88, 5.06], [9.28, 6.8, 0.15], [4.17, 3.57, 8.85]], "Si": [[9.1, 0.1, 10.77], [4.5, 1.62, 1.56], [8.17, 3.96, 2.05], [4.33, 7.39, 0.55], [1.97, 7.18, 6.63], [2.45, 0.43, 8.88], [6.44, 8.42, 5.27], [10.11, 6.4, 9.7], [6.97, 1.73, 3.25]]}}, "density": {"method": "The volume that VASP's r²SCAN+rVV10 gave after the learned potential's quench.", "known_error": "It was 4% from the measured density (root mean square) in 45 oxide glasses and dense films.", "g_per_cm3": 7.01}, "thermal_conductivity": {"method": "Calculated by the harmonic theory of Allen and Feldman, in r²SCAN+rVV10 without spin, by our plane-wave PAW DFT code. That relaxed the cell's atoms again at its volume, to 0.003 eV/Å, and found its force constants by perturbation theory, at 500 eV and Γ. They were interpolated to 4×4×4 wavevectors, with the long-ranged forces of the Born charges. A mode's diffusivity sums its couplings to the others by the heat flux, and we gave that sum's delta function a Gaussian's standard deviation of 1.2 meV, which is four spacings of the lower half of the modes. The modes have Bose–Einstein statistics, and the structure is frozen at every temperature. Anharmonicity, the long free paths of sound waves, any electrons' heat and a film's interfaces are left out.", "known_error": "It usually reads low, and it failed its check on films. For about 55 bulk oxide glasses at room temperature, it gave a median 0.8 of the measured value, and 0.65 to 1.1 for eight in ten. About a quarter of those were measured as diffusivities, which we multiplied by our own heat capacities. For 19 oxide and nitride films the median was 0.8 too, but that range was 0.5 to 1.6, and it predicted the changes between one laboratory's films no better than assuming none. In–Zn and In–Ga–Zn oxides read 0.45 to 0.75, and no oxide of Hf or Zr could be checked. Other temperatures are nearly unchecked, and the cold values can be much lower still, as Si₃N₄'s was at 100 K.", "at_300_k_w_per_m_k": 0.678, "along_x_y_and_z_at_300_k_w_per_m_k": [0.712, 0.667, 0.655], "by_temperature_w_per_m_k": {"100 K": 0.355, "150 K": 0.476, "200 K": 0.566, "250 K": 0.631, "300 K": 0.678, "400 K": 0.739, "500 K": 0.774, "600 K": 0.795}}, "dielectric_response": {"method": "Perturbation theory in r²SCAN+rVV10 by our DFT code, on a shifted 2×2×2 mesh, with the ions' part from the harmonic modes at Γ. One soft mode can dominate that part in a cell.", "known_error": "These weren't themselves checked against measurements. In 356 oxide cells both constants were a median 2% above those of a method in VASP, whose static constant erred by about 25% against measured oxides. That one was 1.6 to 1.8 times too high for five of nine films with much La or Zr, and only 0.4 to 0.6 of the four highest measured constants, those of Nb₂O₅, SrTa₂O₆, LaLuO₃ and a bismuth borate.", "electronic_dielectric_constant": 3.74, "static_dielectric_constant": 14.8, "mean_born_charges_e": {"Hf": 4.8, "La": 4.15, "O": -2.26, "Si": 3.42}}, "run_times": ["r²SCAN+rVV10 relaxation, perturbation theory with a field and Allen–Feldman sums in our DFT code (99 atoms): 668 s on 16 vCPUs (AMD EPYC)."]}